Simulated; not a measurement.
{"formula": "Sr2CaIr", "space_group": "Pnma", "property": "relaxed structure and formation energy", "method": {"name": "r²SCAN", "program": "our DFT code", "known_error": "On alloys and other crystals with few anions or none in our tests, it missed measured formation enthalpies by 0.05 eV per atom and volumes by 1.5% on average. Its competing phases and elements may have used any of our builds. Put on one zero, their energies agreed within 0.13 meV per atom in nine of ten, but about one magnetic run in fifty ended in another state."}, "notes": ["A learned potential took the relaxation's first steps, and DFT finished it. No distortion of lower symmetry was looked for, except any that an order of spins or orbitals brings, so the crystal may be unstable against one.", "The values with spin–orbit coupling rest on a further run, with no atom moved. All the others leave it out. In our tests on six compounds, our DFT code and VASP differed by 0.01 eV per atom on average in the coupling's effect on the formation energy.", "The hull is built from a list of measured and predicted phases of these elements, in the same method. Most of those were relaxed by a learned potential and then loosely by DFT, which in a few left the potential's cell as it was.", "In our tests the cohesive energies of 22 transition metals missed by 0.4 eV per atom on average, and a compound carries its elements' errors in proportion.", "The states at the Fermi level are averaged over about 0.1 eV.", "The formation energy is relative to fcc Sr (ferromagnetic in r²SCAN, unlike the real metal; the moments lower that metal by about 8 meV per Sr atom), fcc Ca and fcc Ir.", "Our list of phases has no other structure of this formula, so none was compared."], "values": {"formation_energy_eV_per_atom": -0.224, "energy_above_hull_meV_per_atom": 37, "cohesive_energy_eV_per_atom": 3.42, "band_gap_eV": 0.0, "states_at_fermi_level_per_eV_per_atom": 0.48, "unenhanced_sommerfeld_coefficient_mJ_per_K2_per_mol_of_atoms": 1.14, "density_g_per_cm3": 5.03, "volume_Å3_per_atom": 33.61, "magnetic_order": "none", "formation_energy_with_spin_orbit_eV_per_atom": -0.197, "band_gap_with_spin_orbit_eV": 0.0, "states_at_fermi_level_with_spin_orbit_per_eV_per_atom": 0.46, "dimensions_of_bonding": 3, "is_polar": false, "nearest_neighbours_Å": {"Ca–Ir": 2.81, "Sr–Ir": 3.09}, "neighbours": {"Sr": "3 Ir (1 at 3.09, 1 at 3.22 and 1 at 3.43 Å), 4 Sr (1 at 3.55, 1 at 3.78 and 2 at 3.96 Å) and 4 Ca at 3.77 to 4.03 Å", "Ca": "2 Ir at 2.81 and 2.85 Å (148° apart) and 8 Sr at 3.77 to 4.03 Å", "Ir": "2 Ca at 2.81 and 2.85 Å and 6 Sr (2 at 3.09, 2 at 3.22 and 2 at 3.43 Å)"}, "lowest_mixture_of_other_formulas": [{"formula": "Sr6Ir", "space_group": "Pnma", "share_of_atoms": 0.583, "formation_energy_eV_per_atom": -0.158, "structure_is_from": "Alexandria"}, {"formula": "Ca5Ir2", "space_group": "C2/c", "share_of_atoms": 0.292, "formation_energy_eV_per_atom": -0.347, "structure_is_from": "Alexandria"}, {"formula": "CaIr2", "space_group": "P6_3/mmc", "share_of_atoms": 0.125, "formation_energy_eV_per_atom": -0.545, "structure_is_by_analogy": true}], "energy_above_that_mixture_meV_per_atom": 37}, "structure": {"cell": {"a": 7.899, "b": 9.842, "c": 6.918}, "sites": [["Sr", "8d", 0.1646, 0.0697, 0.1722], ["Ca", "4c", 0.0558, 0.25, 0.6647], ["Ir", "4c", 0.3727, 0.25, 0.4798]], "relaxed_in": "r²SCAN", "before_relaxation": {"source": "a calculated one from the Alexandria database", "space_group": "Pnma", "cell": {"a": 7.928, "b": 9.897, "c": 6.899}, "sites": [["Sr", "8d", 0.1659, 0.0683, 0.1705], ["Ca", "4c", 0.0529, 0.25, 0.6613], ["Ir", "4c", 0.373, 0.25, 0.4769]]}}, "notes_on_the_results": {"notes": ["The relaxed crystal is itself among the listed phases, one from Alexandria.", "No moments survive from a start with parallel spins."]}, "run_times": {"relaxation_and_ground_state": ["The learned potential PET-MAD, first guess at the structure, which DFT may not use (16 atoms): 16 s on 4 vCPUs (AMD EPYC).", "Our DFT code, r²SCAN single point, 2 runs (16 atoms): 26 s (72 k-points, light settings) and 51 s (24 k-points, spin-polarised) on 4 vCPUs (AMD EPYC).", "Our DFT code, r²SCAN single point, 2 runs (16 atoms): 14 s (160 k-points) and 20 s (72 k-points, spin-polarised, light settings) on 16 vCPUs (AMD EPYC).", "Our DFT code, r²SCAN relaxation (16 atoms, 72 k-points, 5 steps): 14 s on 16 vCPUs (AMD EPYC).", "Our DFT code, r²SCAN single point with band energies (16 atoms, 96 k-points, bands at 114 k-points): 17 s on 16 vCPUs (AMD EPYC).", "Our DFT code, r²SCAN single point with density of states (16 atoms, 54 k-points, 432-point k-mesh for the density of states): 19 s on 16 vCPUs (AMD EPYC).", "Our DFT code, r²SCAN+SOC single point with density of states (16 atoms, 54 k-points, 432-point k-mesh for the density of states): 64 s on 16 vCPUs (AMD EPYC).", "Together these used 46 vCPU-minutes."]}}